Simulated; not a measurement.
{"formula": "Sr2TiNbO6", "space_group": "P4/mmm", "property": "orbital make-up of the electronic states", "method": {"name": "r²SCAN+U (U = 1.4 eV on Ti), with Löwdin's projections of the states", "program": "our DFT code", "known_error": "In our tests on eleven compounds of Cr to Ni, VASP's U, which acts on other orbitals than our DFT code's, gave the d states 1 to 9 points more of the valence edge, in one made the lowest empty state another band's, and moved the d states' centre up by up to 0.4 eV and the anion's p down by up to 0.6 in the five where those were compared, while another choice of orbitals often changes a share by 10 to 60% of itself."}, "notes": ["Our DFT code projects the states on free atoms' orbitals, made orthogonal by Löwdin's method, and our own script averages over energy, so counts and shares are approximate.", "A shell's centre is the mean energy of the middle 80% of its filled states, over all its element's atoms, and its marks are the means around their 10% and 90% points. Its count includes its share of the bonds, so a formally empty shell has one too.", "What a shell has below the lowest energy that is counted, as in the 2s bands of N, O and F, is left out, so its count can be short.", "Energies are from the Fermi level, and states are counted down to −12 eV. A shell may have gaps between its marks, so its centre is a mean and needn't be a level. Weight in a distant band can pull a mark far out, and the centre too.", "The U lowers the filled states of the shell that it acts on and raises the empty ones, so these figures depend on its size.", "Densities of states are of both spins, and are converged to about 5%, except beside narrow peaks and in dips. Those at the Fermi level are averaged over about 0.1 eV, so beside a steep edge they take in its tail.", "The rest of the states lies in shells that aren't named, such as most elements' outer s, or in no orbital, as between the atoms. Most metals' empty p shells aren't projected on, so their neighbours' counts and shares take in part of that weight.", "The empty d shell of Sr is projected on for the shares, and not for the counts.", "The d shell of Sr is wide enough to take in part of the neighbours' states, so its weight at the Fermi level can be too high.", "The remaining notes are on the crystal's structure and ground state.", "r²SCAN+U can choose the wrong magnetic order, or give one to a crystal that really has none."], "caution": "The crystal's structure or ground state is in some doubt; see the notes after the results.", "values": {"filled_shells": {"Ti 3d": {"electrons_per_atom": 2.1, "centre_eV": -5.5, "lower_mark_eV": -7.2, "upper_mark_eV": -0.3}, "Nb 4d": {"electrons_per_atom": 2.8, "centre_eV": -6.17, "lower_mark_eV": -8.2, "upper_mark_eV": -0.3}, "O 2p": {"electrons_per_atom": 5.1, "centre_eV": -5.58, "lower_mark_eV": -7.5, "upper_mark_eV": -4.0}}, "states_at_the_fermi_level_per_eV_per_atom": 0.21, "mean_states_per_eV_per_atom_in_ranges_from_the_fermi_level": {"−1.5 to 0 eV": 0.067, "−0.3 to 0 eV": 0.19, "0 to 0.3 eV": 0.25, "0 to 1.5 eV": 0.44}, "shares_at_the_fermi_level_percent": {"Nb 4d": 44, "Ti 3d": 43, "O 2p": 9, "Sr 4d": 3, "the rest": 1}, "states_at_the_fermi_level_per_eV_per_atom_of_its_element": {"Sr 4d": 0.03, "Ti 3d": 0.89, "Nb 4d": 0.92, "O 2p": 0.031}}, "structure": {"cell": {"a": 3.98, "c": 7.952}, "sites": [["Sr", "2g", 0, 0, 0.2347], ["Ti", "1c", 0.5, 0.5, 0], ["Nb", "1d", 0.5, 0.5, 0.5], ["O", "2e", 0, 0.5, 0.5], ["O", "2f", 0, 0.5, 0], ["O", "2h", 0.5, 0.5, 0.2481]], "relaxed_in": "r²SCAN+U (U = 1.4 eV on Ti)", "starting_structure": "a calculated one from the Alexandria database"}, "ground_state": {"method": "r²SCAN+U", "program": "our DFT code", "energy_above_hull_meV_per_atom": 5, "magnetic_order": "ferromagnetic", "kind_of_order_is_decided_in_this_method": false}, "notes_on_the_results": {"notes": ["Within 1.5 eV of the Fermi level the density of states, per eV and atom and averaged over about 0.1 eV, is highest (0.83) at +1.40 eV. Unaveraged, it is under 0.002, as in a gap or a very light band, from about −3.24 to −0.99 eV.", "The remaining notes are on the crystal's structure and ground state.", "The crystal lies 5 meV per atom above another structure of this formula, one from Alexandria in space group C2/m.", "The magnetic order is undecided, since the lowest states are too close to rank with confidence.", "The electrons with a U may settle in several states, and this is the lowest that a search found in this cell.", "The crystal comes out as a metal with its U, which suits insulators: a U favours moments, and an order of charges or orbitals that would open a gap can be missed."]}, "run_times": {"this_property": ["Our DFT code, r²SCAN+U single point with density of states, 5 runs (10 atoms, 2,601-point k-mesh for the density of states, spin-polarised): from 60 s to 2.1 min (both of those: 405 k-points) on 16 vCPUs (Intel Xeon), summing to 7.5 min.", "Of these, the runs added for the analysis of the shells (methods run: r²SCAN+U) used 35 vCPU-minutes.", "Of these, the runs added for the analysis of the Fermi level (methods run: r²SCAN+U) used 85 vCPU-minutes.", "A calculation may also rest on runs that weren't added for it."]}}